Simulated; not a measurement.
{"material": "amorphous Fe₆₆B₂₆Ga₈", "nominal_atomic_percent": {"B": 26.0, "Fe": 66.0, "Ga": 8.0}, "how_its_cells_were_made": "The learned potential PET-OMat-S 1.0 cooled 4 melts of about 100 atoms (starting temperature 2600 to 3000 K) at 72 to 81 K/ps, with its pressure corrected to DFT's, to 45% of their starting temperature, and then to 300 K in a few ps. VASP, in r²SCAN at one k-point, with collinear spin from a ferromagnetic start, then relaxed each glass's atoms and volume at 0 K. So fast a quench leaves more disorder than a real glass has, and the composition may really crystallise or unmix.", "cell": "Number 3 of 4. One cell's values scatter about the glass's.", "atoms_in_the_cell": {"B": 26, "Fe": 66, "Ga": 8}, "structure": {"method": "A learned potential's quench, relaxed in r²SCAN by VASP.", "cubic_cell_side_angstrom": 10.119, "positions_angstrom": {"B": [[3.94, 0.37, 5.3], [6.34, 0.97, 3.46], [6.02, 8.05, 5.09], [8.97, 5.63, 7.04], [9.01, 8.01, 2.13], [8.12, 3.9, 3.27], [5.55, 5.03, 5.48], [2.88, 6.82, 5.17], [6.57, 6.42, 5.2], [7.02, 2.9, 7.02], [2.34, 8.99, 7.11], [3.07, 0.97, 1.93], [0.11, 4.99, 5.99], [4.4, 8.85, 9.26], [2.41, 7.67, 1.01], [1.38, 3.92, 9.84], [0.73, 7.15, 8.58], [8.16, 2.03, 8.18], [8.58, 4.93, 8.6], [9.94, 1.94, 5.46], [4.07, 2.17, 8.15], [6.0, 8.91, 1.63], [1.83, 0.31, 8.1], [5.62, 7.94, 0.2], [3.87, 8.14, 7.8], [5.4, 5.09, 8.76]], "Fe": [[2.32, 6.86, 7.24], [3.93, 0.18, 7.52], [4.73, 6.59, 4.3], [5.22, 0.88, 1.66], [5.99, 9.94, 9.79], [6.97, 5.35, 7.16], [4.14, 6.68, 9.62], [6.24, 7.78, 8.34], [0.01, 8.26, 0.22], [1.19, 5.83, 4.45], [7.17, 7.64, 3.2], [0.42, 0.53, 9.72], [2.3, 8.59, 9.25], [3.95, 8.99, 1.18], [9.91, 3.7, 4.23], [6.56, 5.29, 3.14], [7.42, 9.65, 4.54], [1.64, 2.16, 0.81], [0.62, 4.94, 8.14], [3.54, 2.33, 6.08], [5.16, 9.26, 3.58], [7.68, 8.16, 0.58], [6.35, 2.85, 2.48], [9.45, 7.67, 4.16], [8.0, 1.2, 6.31], [1.79, 6.07, 10.0], [7.03, 3.71, 8.98], [2.69, 9.92, 3.68], [1.12, 1.61, 3.56], [8.39, 1.76, 3.98], [4.77, 6.38, 6.96], [0.76, 4.23, 1.81], [5.15, 3.72, 7.07], [8.91, 5.82, 2.64], [9.9, 9.75, 3.0], [8.71, 7.15, 8.51], [4.16, 1.63, 3.68], [4.74, 3.9, 3.98], [0.32, 9.0, 7.79], [1.64, 9.66, 1.49], [3.28, 4.88, 5.75], [3.35, 0.79, 9.82], [5.01, 2.63, 9.94], [5.82, 1.61, 5.36], [1.29, 3.27, 6.18], [5.25, 4.73, 0.93], [2.05, 2.4, 8.38], [0.1, 7.02, 6.44], [2.97, 7.71, 3.16], [1.5, 8.38, 5.11], [1.81, 0.62, 5.92], [3.88, 8.53, 5.72], [7.84, 7.76, 6.23], [9.6, 3.05, 9.47], [7.64, 10.11, 2.06], [3.63, 3.04, 1.78], [0.83, 7.01, 2.21], [7.96, 4.04, 1.14], [6.95, 6.0, 9.93], [6.0, 1.48, 8.08], [8.19, 9.71, 8.6], [5.19, 6.97, 1.96], [7.08, 3.6, 5.09], [8.46, 5.56, 4.95], [8.95, 3.54, 6.81], [10.1, 1.39, 7.48]], "Ga": [[9.51, 1.88, 1.73], [3.17, 4.67, 8.35], [3.08, 5.51, 2.03], [2.32, 3.64, 3.85], [9.51, 5.79, 0.31], [7.41, 1.7, 0.22], [6.19, 9.6, 6.71], [9.61, 9.69, 5.58]]}}, "density": {"method": "The volume that VASP's r²SCAN gave after the learned potential's quench.", "known_error": "Against 31 measured amorphous metals it was 3% high on average, and its root-mean-square error in a change was 9%.", "g_per_cm3": 7.25}}